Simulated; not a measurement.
{"material": "amorphous SiO₂/largely crystalline HfO₂ with an oxide layer of 75% Ge and 25% In", "family": "dipole layers between amorphous silica and largely crystalline hafnia", "design": {"dopant": "In", "codopant": "Ge", "share": 75}, "added_cations_1e14_per_cm2": {"Ge": 5.44, "In": 1.81}, "method": "Learned potentials made this structure. NEP89 quenched the two films, and PET-MAD relaxed them, and then, with every mass set to 25 u, melted the middle of the stack at 5000 K, held it at 3200 K for 4.5 ps, cooled it to 1400 K in 9 ps and then to 100 K, and relaxed it. r²SCAN at 500 eV (PAW, Γ point, dipole correction) then relaxed it for up to 12 steps, towards 0.12 eV/Å. Atoms tagged 0 stayed where the potentials put them, and those tagged 2 moved as one body. The undoped stacks' and crystalline oxides' values were calculated beforehand in the DFT code, with the same PAW files. A threshold shift is the vacuum step of a blank, which is the same stack with a layer of HfO₂, less this stack's.", "check_against_measurements": "This method missed its check: for six elements, differences between mean shifts were 0.32 V off, where 0.25 was allowed and predicting no change gives 0.44. That supports a large change's direction, and not its size. The other quantities are unchecked. No measured shift was compared for Ge. No measured shift was compared for In.", "limits": "There is no silicon channel, gate metal or fixed charge, and the layer was put at the interface by hand. The potentials have no explicit long-range electrostatics. PET-MAD's energies favour large dipoles more than r²SCAN's do, so it probably exaggerates differences between layers. The slab's free faces can set its gap. The melt's height is fixed by an assumed volume for each oxide, which the added thickness mostly repeats.", "note": "This is one small glass. Its step scatters from glass to glass by 0.6 to 1.2 V, depending on the layer, so only the mean of many is a prediction. A state's shares are as the DFT code divides it among the atoms, and another division would give other shares.", "zero_of_the_shifts": "The blank only adds HfO₂ to HfO₂, which should shift nothing, yet its vacuum step lies 0.26 ± 0.05 V from that of the stack with no layer, for an unknown cause. So the zero of these shifts is unsure by about that much, and those from the blank were mostly more negative than the measured ones. This layer's mean shift is negative from the blank and positive from the stack with no layer, so the calculation doesn't show which way it moves a threshold.", "threshold_shift_of_all_cells_V": {"mean": -0.107, "standard_error": 0.071, "cells": 124, "mean_from_the_stack_with_no_layer": 0.168}, "r2SCAN": {"vacuum_step_hafnia_less_silica_eV": -0.938, "slab_gap_eV": 3.102, "highest_filled_state_shares": {"Si": 0.0, "O": 0.95, "Hf": 0.03, "Ge": 0.01, "In": 0.0}, "lowest_empty_state_shares": {"Si": 0.01, "O": 0.56, "Hf": 0.03, "Ge": 0.11, "In": 0.29}, "threshold_shift_V": -1.154, "largest_force_left_eV_per_angstrom": 0.119, "dopants": {"Ge": {"effective_coordination_number": 3.95, "oxygen_bond_angstrom": 1.753, "share_of_its_oxygens_on_Si": 0.11, "share_of_its_oxygens_on_Hf": 0.53}, "In": {"effective_coordination_number": 3.76, "oxygen_bond_angstrom": 2.064, "share_of_its_oxygens_on_Si": 0.0, "share_of_its_oxygens_on_Hf": 0.75}}, "Si_O_Si_bridges": 47, "oxygens_on_one_Si": 2, "O_O_bonds": 0}, "structure_from_the_learned_potentials": {"cell_angstrom": [10.5, 10.5, 29.0], "elements": "Si O Si Si Si O O O O Si O O Si O O O O O Si O O Si O O Si Si O Si O Si O O O O Si O O Si O Si O O O Si Si O Si Si Si O Si O O O Si O O O O O O O O Si O O O O O Si O O O Hf Hf Hf Hf Hf Hf O Hf O Hf O O O O O Hf Hf O O O O Hf O O O Hf O O O O O Hf O O O O Hf Hf Hf Hf O O O O O O O O Hf O Hf O O O Hf O O O O Hf O O O O Hf O Hf O O Hf O Ge O Ge O O O O Ge O O In O Ge O O O Ge In O O Ge O O", "tags": "11110110001110111110001100100110001001000111100100111100011001000011011112122121111121212221122221111212121121221211221111211221112211222222122211111111111111111111111", "positions_angstrom": [[9.396, 8.707, 11.75], [8.942, 10.242, 11.948], [6.665, 7.695, 11.853], [2.301, 7.294, 9.468], [8.864, 7.868, 6.32], [10.11, 2.122, 11.969], [1.813, 6.056, 10.463], [5.533, 2.681, 6.657], [7.373, 4.471, 6.017], [2.384, 2.802, 8.873], [10.434, 0.816, 18.361], [9.294, 3.924, 10.247], [5.273, 4.919, 11.67], [10.433, 10.126, 8.548], [4.583, 10.102, 10.445], [9.093, 1.419, 9.746], [9.371, 8.178, 10.197], [3.481, 1.878, 9.667], [8.094, 7.518, 9.402], [9.747, 3.645, 5.369], [7.304, 3.575, 8.462], [9.928, 2.061, 5.749], [6.134, 6.195, 12.175], [0.43, 8.695, 12.308], [4.35, 5.27, 8.777], [6.373, 3.944, 7.168], [2.347, 8.553, 10.48], [0.784, 9.171, 7.536], [3.167, 4.187, 8.658], [2.306, 5.751, 12.012], [1.222, 4.868, 12.786], [6.188, 0.344, 5.639], [8.029, 0.079, 7.484], [1.421, 7.861, 8.222], [10.082, 2.54, 10.417], [2.064, 2.247, 7.41], [4.922, 0.519, 7.991], [6.201, 1.955, 11.976], [10.311, 8.581, 6.399], [8.949, 4.845, 6.15], [3.718, 6.763, 8.857], [2.501, 7.188, 12.755], [8.187, 7.85, 12.468], [8.508, 4.54, 9.001], [4.794, 0.938, 9.565], [1.906, 10.106, 6.853], [2.13, 1.106, 6.276], [9.181, 1.088, 12.796], [5.07, 1.144, 6.491], [5.334, 5.141, 7.509], [4.61, 9.979, 12.06], [5.601, 8.758, 12.469], [6.081, 1.661, 10.362], [7.982, 5.929, 9.585], [7.746, 10.481, 5.878], [3.649, 1.097, 5.693], [9.071, 6.394, 5.645], [5.261, 4.92, 10.062], [5.875, 3.516, 12.232], [9.815, 1.931, 7.378], [0.899, 1.515, 5.278], [3.098, 9.712, 12.614], [9.45, 4.824, 7.707], [9.256, 0.728, 8.317], [8.181, 7.773, 7.805], [7.981, 8.925, 5.439], [3.728, 4.996, 12.13], [7.61, 1.716, 12.909], [8.751, 1.072, 5.161], [2.042, 8.588, 12.076], [6.789, 8.029, 10.243], [1.052, 2.75, 9.784], [1.717, 3.701, 19.977], [6.972, 9.088, 23.41], [5.13, 7.639, 18.551], [8.722, 6.504, 22.311], [5.219, 1.252, 22.308], [3.45, 4.742, 19.752], [5.22, 6.501, 22.312], [3.486, 6.073, 18.056], [6.907, 5.038, 19.653], [6.984, 1.308, 18.279], [8.895, 2.124, 18.513], [9.909, 4.095, 14.546], [1.718, 10.383, 23.779], [10.5, 3.369, 18.227], [10.475, 5.095, 21.831], [0.051, 8.565, 18.084], [10.471, 9.091, 23.41], [1.72, 6.502, 22.315], [10.467, 10.344, 21.826], [1.817, 1.014, 20.146], [8.613, 2.489, 16.45], [3.468, 10.34, 21.824], [10.471, 3.838, 23.412], [6.971, 2.365, 22.02], [1.718, 2.689, 23.836], [5.098, 6.232, 20.134], [8.909, 7.228, 18.049], [3.518, 0.922, 18.15], [8.769, 6.186, 20.073], [8.722, 7.94, 23.838], [8.681, 0.887, 20.208], [5.22, 10.381, 23.781], [6.908, 10.214, 19.678], [10.471, 7.621, 22.02], [8.498, 3.694, 19.721], [6.261, 4.111, 17.819], [8.718, 10.381, 23.785], [3.401, 10.154, 19.734], [8.722, 1.253, 22.31], [3.471, 9.088, 23.409], [10.326, 9.893, 19.701], [1.72, 7.942, 23.839], [5.171, 0.986, 20.143], [8.185, 8.13, 16.367], [6.972, 10.338, 21.825], [3.47, 7.614, 22.023], [5.164, 8.938, 20.049], [6.878, 6.69, 18.389], [1.845, 6.252, 20.178], [5.099, 2.273, 18.462], [10.47, 2.372, 22.017], [1.72, 2.191, 18.394], [0.214, 6.098, 18.232], [6.971, 7.615, 22.021], [8.717, 5.13, 23.782], [1.682, 7.489, 18.543], [8.501, 8.915, 19.471], [5.33, 2.406, 16.149], [5.22, 2.689, 23.835], [3.466, 5.088, 21.829], [10.441, 4.775, 19.701], [3.408, 3.446, 18.115], [6.968, 5.089, 21.827], [3.469, 2.366, 22.021], [5.218, 5.13, 23.784], [3.469, 3.837, 23.412], [8.722, 2.689, 23.838], [1.718, 1.254, 22.307], [5.104, 8.06, 16.1], [5.221, 7.94, 23.835], [6.97, 3.836, 23.41], [1.72, 5.132, 23.791], [5.78, 4.128, 16.135], [3.35, 8.757, 18.102], [1.13, 3.945, 14.268], [8.66, 5.436, 16.95], [1.817, 10.009, 14.947], [1.974, 4.536, 15.684], [2.214, 7.235, 16.183], [6.68, 8.932, 16.218], [7.151, 4.045, 14.999], [9.833, 0.866, 14.269], [3.255, 9.053, 15.961], [1.65, 2.33, 13.844], [8.774, 4.181, 15.844], [4.633, 5.306, 15.58], [6.632, 10.2, 15.046], [6.259, 9.336, 17.906], [3.077, 5.719, 16.3], [7.1, 1.607, 15.32], [5.232, 3.667, 19.989], [5.158, 0.903, 12.668], [1.053, 1.069, 14.953], [1.678, 8.947, 19.988], [1.312, 1.848, 16.441]]}, "structure_after_r2SCAN": {"cell_angstrom": [10.5, 10.5, 29.0], "elements": "Si O Si Si Si O O O O Si O O Si O O O O O Si O O Si O O Si Si O Si O Si O O O O Si O O Si O Si O O O Si Si O Si Si Si O Si O O O Si O O O O O O O O Si O O O O O Si O O O Hf Hf Hf Hf Hf Hf O Hf O Hf O O O O O Hf Hf O O O O Hf O O O Hf O O O O O Hf O O O O Hf Hf Hf Hf O O O O O O O O Hf O Hf O O O Hf O O O O Hf O O O O Hf O Hf O O Hf O Ge O Ge O O O O Ge O O In O Ge O O O Ge In O O Ge O O", "tags": "11110110001110111110001100100110001001000111100100111100011001000011011112122121111121212221122221111212121121221211221111211221112211222222122211111111111111111111111", "positions_angstrom": [[9.334, 8.718, 11.725], [8.816, 10.23, 11.881], [6.611, 7.715, 11.846], [2.296, 7.296, 9.465], [8.864, 7.868, 6.32], [10.084, 2.066, 11.927], [1.731, 6.09, 10.448], [5.533, 2.681, 6.657], [7.373, 4.471, 6.017], [2.384, 2.802, 8.873], [9.655, 0.944, 18.287], [9.29, 3.934, 10.248], [5.127, 4.971, 11.686], [10.433, 10.126, 8.548], [4.556, 10.093, 10.438], [9.064, 1.436, 9.723], [9.333, 8.171, 10.18], [3.412, 1.832, 9.667], [8.058, 7.511, 9.397], [9.747, 3.645, 5.369], [7.304, 3.575, 8.462], [9.928, 2.061, 5.749], [5.978, 6.257, 12.196], [0.377, 8.753, 12.255], [4.35, 5.27, 8.777], [6.373, 3.944, 7.168], [2.352, 8.555, 10.477], [0.784, 9.171, 7.536], [3.167, 4.187, 8.658], [2.143, 5.785, 12.02], [0.949, 5.027, 12.774], [6.188, 0.344, 5.639], [8.029, 0.079, 7.484], [1.421, 7.861, 8.222], [10.069, 2.543, 10.399], [2.064, 2.247, 7.41], [4.922, 0.519, 7.991], [6.086, 2.032, 11.887], [10.311, 8.581, 6.399], [8.949, 4.845, 6.15], [3.718, 6.763, 8.857], [2.389, 7.215, 12.763], [8.146, 7.822, 12.442], [8.503, 4.543, 9.002], [4.742, 0.925, 9.552], [1.906, 10.106, 6.853], [2.13, 1.106, 6.276], [8.992, 1.122, 12.678], [5.07, 1.144, 6.491], [5.334, 5.141, 7.509], [4.573, 10.015, 12.06], [5.606, 8.829, 12.467], [5.984, 1.726, 10.28], [7.952, 5.923, 9.577], [7.746, 10.481, 5.878], [3.649, 1.097, 5.693], [9.071, 6.394, 5.645], [5.224, 4.964, 10.081], [5.703, 3.562, 12.206], [9.815, 1.931, 7.378], [0.899, 1.515, 5.278], [3.068, 9.71, 12.621], [9.45, 4.824, 7.707], [9.256, 0.728, 8.317], [8.181, 7.773, 7.805], [7.981, 8.925, 5.439], [3.559, 5.012, 12.103], [7.521, 1.816, 12.616], [8.751, 1.072, 5.161], [1.991, 8.621, 12.06], [6.746, 8.02, 10.229], [1.034, 2.775, 9.764], [0.942, 3.834, 19.922], [6.183, 9.203, 23.317], [4.381, 7.743, 18.487], [7.933, 6.618, 22.218], [4.43, 1.367, 22.216], [2.662, 4.884, 19.676], [4.431, 6.616, 22.22], [2.743, 6.209, 17.967], [6.135, 5.163, 19.568], [6.228, 1.43, 18.035], [8.154, 2.279, 18.421], [9.273, 4.217, 14.367], [0.93, 10.498, 23.687], [9.745, 3.497, 18.163], [9.686, 5.21, 21.739], [-0.729, 8.69, 17.99], [9.682, 9.205, 23.318], [0.931, 6.617, 22.223], [9.678, 10.459, 21.734], [1.044, 1.126, 20.065], [7.94, 2.636, 16.334], [2.68, 10.454, 21.732], [9.682, 3.953, 23.32], [6.183, 2.48, 21.928], [0.929, 2.803, 23.744], [4.326, 6.36, 20.048], [8.169, 7.312, 17.932], [2.772, 1.054, 18.086], [8.004, 6.306, 19.969], [7.933, 8.054, 23.745], [7.862, 1.032, 20.094], [4.431, 10.495, 23.689], [6.14, 10.321, 19.584], [9.683, 7.736, 21.928], [7.713, 3.828, 19.621], [5.495, 4.266, 17.718], [7.93, 10.496, 23.693], [2.646, 10.276, 19.653], [7.933, 1.368, 22.218], [2.682, 9.203, 23.316], [9.547, 10.014, 19.612], [0.931, 8.057, 23.746], [4.443, 1.127, 20.033], [7.491, 8.25, 16.253], [6.184, 10.453, 21.732], [2.681, 7.729, 21.931], [4.413, 9.069, 19.976], [6.136, 6.808, 18.295], [1.077, 6.39, 20.073], [4.306, 2.442, 18.383], [9.681, 2.487, 21.925], [0.96, 2.319, 18.346], [-0.53, 6.222, 18.142], [6.182, 7.73, 21.929], [7.928, 5.245, 23.69], [0.915, 7.636, 18.429], [7.73, 9.038, 19.39], [4.504, 2.587, 16.098], [4.432, 2.803, 23.742], [2.678, 5.202, 21.736], [9.679, 4.912, 19.619], [2.632, 3.584, 18.063], [6.179, 5.204, 21.734], [2.681, 2.48, 21.929], [4.43, 5.244, 23.692], [2.68, 3.952, 23.32], [7.933, 2.804, 23.746], [0.929, 1.369, 22.214], [4.407, 8.028, 16.087], [4.432, 8.054, 23.743], [6.182, 3.951, 23.318], [0.931, 5.246, 23.699], [5.047, 4.285, 16.016], [2.628, 8.892, 18.032], [0.53, 4.137, 14.228], [7.967, 5.554, 16.775], [1.536, 10.287, 14.75], [1.127, 4.769, 15.748], [1.511, 7.437, 16.102], [5.941, 8.944, 16.153], [6.415, 4.202, 14.905], [9.506, 0.919, 14.195], [2.676, 9.181, 15.903], [1.25, 2.589, 13.91], [8.07, 4.306, 15.639], [3.843, 5.401, 15.443], [5.752, 10.284, 15.069], [5.516, 9.438, 17.82], [2.344, 5.9, 16.218], [6.277, 1.57, 15.754], [4.461, 3.809, 19.905], [5.053, 0.98, 12.599], [0.63, 1.249, 14.885], [0.91, 9.079, 19.873], [0.632, 1.938, 16.427]]}, "run_times": ["melt and quench of 2 cells with the learned potential PET-MAD, 64 runs (167 atoms): 2,345 to 8,513 s each on 4 vCPUs (AMD EPYC, Intel Xeon).", "r²SCAN relaxation, 126 runs (167 atoms): 116 to 744 s each on 16 vCPUs (AMD EPYC, Intel Xeon).", "HSE06 single point, 4 runs (167 atoms): 436 to 985 s each on 16 vCPUs (AMD EPYC, Intel Xeon).", "r²SCAN relaxation (167 atoms): 988 s on 16 vCPUs (Intel Xeon)."]}